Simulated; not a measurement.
{"formula": "SnO", "space_group": "P4/nmm", "property": "phonon-limited electrical resistivity", "method": {"name": "An attempt at harmonic phonons and their coupling to the electrons by linear response in r²SCAN, without spin–orbit coupling", "program": "dft", "known_error": "In our tests it gave 0.35 to 1.6 times the measured resistivities of 37 compounds, and typically 0.85 times."}, "notes": ["The run wasn't on the structure given, but on the one to which it relaxes again in r²SCAN without dispersion forces."], "caution": "The crystal's structure or ground state is in some doubt; see the notes after the results.", "values": {"resistivity_300K_microohm_cm": null}, "structure": {"origin_choice": 2, "cell": {"a": 3.794, "c": 4.768}, "sites": [["Sn", "2c", 0.25, 0.25, 0.2403], ["O", "2a", 0.75, 0.25, 0]], "relaxed_in": "r²SCAN+rVV10", "starting_structure": "a measured one from the Crystallography Open Database"}, "ground_state": {"method": "r²SCAN+rVV10", "program": "dft", "energy_above_hull_meV_per_atom": 39, "magnetic_order": "none"}, "notes_on_the_results": {"notes": ["No value is given. On its mesh of k-points, and without spin–orbit coupling, r²SCAN gives it a gap of about 0.5 eV, so the linear response wasn't started. The crystal may be a semiconductor, or a semimetal whose small pockets that mesh misses.", "The remaining notes are on the crystal's structure and ground state.", "Only estimates put some other structures of this formula higher, so one may still be lower. They rest partly on a stored DFT result in the DFT code's r²SCAN+rVV10, and partly on structures that a learned potential relaxed, and DFT didn't.", "The ground state's bands, in r²SCAN+rVV10, touch or overlap only slightly, and that functional can close a real gap."]}, "run_times": {"this_property": ["r²SCAN single point (4 atoms, 150 k-points): 2 s on 4 vCPUs (AMD EPYC).", "r²SCAN relaxation, 2 runs (4 atoms): 5 s (490 k-points, 2 steps) and 10 s (256 k-points, 7 steps) on 4 vCPUs (AMD EPYC).", "Together these used 68 vCPU-seconds."]}}